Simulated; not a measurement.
{"property": "the formation energy and dipole of a step, from a vicinal face", "crystal": "fcc Cu", "terrace": "(111)", "step": "the B step (close-packed, with a triangular microfacet)", "vicinal_face": "(775)", "PBEsol_sizes_ang": {"terraces' width": 13.84, "step's period": 2.52, "step's height": 2.06}, "series": ["The B step (close-packed, with a triangular microfacet) on Cu(111), by the terraces' width", "The B step (close-packed, with a triangular microfacet) between (111) terraces, on the (775) faces of fcc crystals, by the crystal"], "method": "Plane-wave PAW DFT in VASP 6.6.1, in r²SCAN+rVV10, PBEsol, RPBE and LDA, with the dataset Cu (made for PBE), a cutoff of 400 eV and 0.3 eV of first-order Methfessel–Paxton smearing, from which the energies are extrapolated to none. In rVV10, b is 11.95. PBEsol relaxed the atoms, keeping their symmetry, until no force passed 0.009 eV/Å, with rough real-space projectors and 24 k-points in the whole zone. Each method's energy is a single point on that structure, stretched to the method's own bulk lattice, on 112 k-points in PBEsol and as dense a mesh in the others. Each slab's energy includes a small correction for the truncation of its Ewald sum. The runs have no spin. There is no spin–orbit, zero-point or thermal term. No reconstruction was tried, though some real faces and edges have one.", "definitions": "A vicinal face is a regular staircase of terraces and steps, each one layer high. The step's energy is the face's energy less that of its terraces, for each period or length of step, so it includes the steps' interaction at this spacing. The terraces' part is read from a straight line through the energies of relaxed flat slabs of 4 to 13 layers, whose single points have 1936 k-points, at as many Cu atoms for the area projected on the terrace. That fit, and the mean that gives the terrace's work function, weight the thicker slabs more. The dipole is the fall in the work function from the flat terrace's, times the face's area for each period of step and the vacuum's permittivity, and is positive with its positive end outward. Each slab was cut from the bulk crystal with a centre of inversion, so that its two faces are alike, and no atom is held. Lengths are in Å, and atoms are listed from the outermost in. Neighbours are those within 3.03 Å as cut. An atom's move and the mean change in its distances to them are from the slab as cut. Its d centre is the mean energy of its filled d states, relative to the Fermi level.", "known_errors": "This method missed our check against 13 measured step energies, some of which are free energies at high temperature. r²SCAN+rVV10's median error was 17% (PBEsol 11%, LDA 14%, RPBE 41%), within our mark of 20%, but only 61% of clearly different pairs came in the right order, where we asked for 80%. Its eight values on Cu, Ag, Pt and Pb were all within 20%, and two on TiN(100) within 31%. On Nb(110) it was five times the measured value, whose surface probably held oxygen. Its dipoles were 28% under the measured one on Cu(111), and 76% under on Pt(111). In PBEsol tests, steps' energies on Cu(111), Cu(100), Ru(0001), Mo(110) and Ir(111) stayed within ±1.5% in slabs 16 to 24 Å thick. Al's were up to 17% higher at 18 Å than at 24 Å with a denser k-mesh and wider smearing, and their dipoles were up to 3.5 times as large, or of the other sign. From 24 to 36 Å, four of Al's then stayed within ±3%, though their dipoles still moved by 10 to 28%. One on Ir(110) varied by ±9% from 18 to 30 Å, one on Pb(100) by ±10% from 18 to 24 Å, and one on Pb(111) by ±13% from 18 to 36 Å. On wide terraces of Cu and Ag, a k-mesh 1.7 times as dense each way moved them by 1 to 3%. Relaxing in each method moved those on Cu, Ru, Mo and TiN(100) by at most 0.5%. None of 13 steps found a lower structure when shaken in a cell twice as long.", "step_energy_meV_per_period": {"r²SCAN+rVV10": 315, "PBEsol": 301, "RPBE": 219, "LDA": 321}, "step_energy_meV_per_ang": {"r²SCAN+rVV10": 124.9, "PBEsol": 119.3, "RPBE": 84.4, "LDA": 128.7}, "agreement": "The methods agree on its sign, and their range is 35% of their mean.", "changes_in_PBEsol's_energy_per_period_in_numerical_checks": {"a slab about 13 Å thick in place of 18": "-1 meV (0%)", "a k-mesh about 1.25 times as coarse each way": "+7 meV (2%)", "the two flat slabs of the nearest thicknesses in place of the line through all": "+0 meV (0%)"}, "vicinal_face's_surface_energy_J_per_m2": {"r²SCAN+rVV10": 1.945, "PBEsol": 1.732, "RPBE": 1.177, "LDA": 1.904}, "vicinal_face's_work_function_eV": {"r²SCAN+rVV10": 4.77, "PBEsol": 4.78, "RPBE": 4.44, "LDA": 5.04}, "step_dipole_debye_per_period": {"r²SCAN+rVV10": 0.146, "PBEsol": 0.137, "RPBE": 0.127, "LDA": 0.131}, "change_in_PBEsol's_dipole_on_the_thinner_slab": "-0.005 debye (3%)", "in_PBEsol": {"missing_neighbours_per_period_beyond_the_terraces'": 2.0, "estimate_from_the_terrace's_energy_and_square_roots_of_neighbour_counts_meV_per_period": 415, "fall_in_the_step's_energy_by_relaxation_meV_per_period": 42, "slab": {"face": "(775)", "atoms": {"Cu": 55}, "thickness_in_the_terrace's_layers": 8.7, "cell_ang": [[2.524, 0.0, 0.0], [1.262, 13.996, 0.0], [0.0, 0.0, 29.4]], "upper_face's_atoms_that_lack_neighbours": ["Cu at 1.26 2.31 23.27; 7 neighbours; moved by +0.00 -0.08 -0.12; bonds -1.8%; d centre -2.43 eV", "Cu at 2.52 0.19 23.03; 9 neighbours; moved by +0.00 -0.04 -0.04; bonds -0.6%; d centre -2.59 eV", "Cu at 2.52 12.05 22.72; 9 neighbours; moved by +0.00 -0.01 -0.02; bonds -0.4%; d centre -2.59 eV", "Cu at 1.26 9.91 22.40; 9 neighbours; moved by +0.00 +0.01 -0.02; bonds -0.4%; d centre -2.59 eV", "Cu at 2.52 7.76 22.07; 9 neighbours; moved by +0.00 +0.02 -0.03; bonds -0.5%; d centre -2.60 eV", "Cu at 1.26 5.61 21.79; 9 neighbours; moved by +0.00 +0.04 +0.01; bonds -0.4%; d centre -2.56 eV", "Cu at 2.52 3.48 21.49; 11 neighbours; moved by +0.00 +0.06 +0.03; bonds +0.0%; d centre -2.81 eV"]}}, "terrace's_surface_energy_J_per_m2": {"r²SCAN+rVV10": 1.822, "PBEsol": 1.613, "RPBE": 1.095, "LDA": 1.774}, "terrace's_work_function_eV": {"r²SCAN+rVV10": 4.92, "PBEsol": 4.92, "RPBE": 4.56, "LDA": 5.18}, "bulk_lattices_ang": {"r²SCAN+rVV10": {"a": 3.571}, "PBEsol": {"a": 3.57}, "RPBE": {"a": 3.677}, "LDA": {"a": 3.528}}, "run_times": ["r²SCAN+rVV10 fit of a bulk lattice, in VASP (1 atoms): 269 s on 16 vCPUs (AMD EPYC).", "PBEsol fit of a bulk lattice, in VASP (1 atoms): 50 s on 16 vCPUs (AMD EPYC).", "RPBE fit of a bulk lattice, in VASP (1 atoms): 55 s on 16 vCPUs (AMD EPYC).", "LDA fit of a bulk lattice, in VASP (1 atoms): 34 s on 16 vCPUs (AMD EPYC).", "PBEsol relaxation of a slab, in VASP, 2 runs (40 to 55 atoms): 751 to 1,001 s each on 32 vCPUs (AMD EPYC).", "r²SCAN+rVV10 single point of a slab, in VASP (55 atoms): 4,747 s on 32 vCPUs (AMD EPYC).", "PBEsol relaxation of a slab, in VASP, 10 runs (4 to 13 atoms): 33 to 395 s each on 16 vCPUs (AMD EPYC, Intel Xeon).", "r²SCAN+rVV10 single point of a slab, in VASP, 10 runs (4 to 13 atoms): 182 to 1,030 s each on 16 vCPUs (AMD EPYC, Intel Xeon).", "PBEsol single point of a slab, in VASP, 3 runs (40 to 55 atoms): 1,093 to 1,654 s each on 32 vCPUs (AMD EPYC, Intel Xeon).", "PBEsol single point of a slab, in VASP, 10 runs (4 to 13 atoms): 43 to 383 s each on 16 vCPUs (AMD EPYC, Intel Xeon).", "RPBE single point of a slab, in VASP (55 atoms): 1,996 s on 32 vCPUs (AMD EPYC).", "RPBE single point of a slab, in VASP, 10 runs (4 to 13 atoms): 32 to 542 s each on 16 vCPUs (AMD EPYC, Intel Xeon).", "LDA single point of a slab, in VASP (55 atoms): 3,187 s on 32 vCPUs (AMD EPYC).", "LDA single point of a slab, in VASP, 10 runs (4 to 13 atoms): 43 to 362 s each on 16 vCPUs (AMD EPYC, Intel Xeon)."]}